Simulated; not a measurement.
{"formula": "RbKEu2Bi2", "space_group": "P4mm", "property": "electric field gradients and quadrupole couplings", "method": {"name": "r²SCAN+rVV10", "program": "dft", "known_error": "In our tests on 74 crystals, none a known magnet or with a U, 83 quadrupole couplings lay typically 10% from the measured ones, but small ones can be far off, and in four salts with nearly degenerate d orbitals Fe's Mössbauer splittings were mostly 1.6 to 3 times too large."}, "notes": ["The gradients are for atoms at rest. Vzz is the tensor's principal value of largest size. A coupling is the size of eQVzz/h, for the isotope's tabulated quadrupole moment Q (Stone, IAEA, INDC(NDS)-0833, 2021, and for Bi arXiv:2503.19488). A site's number counts its element's sites in the structure's order. The gradients are calculated with harder PAW data than usual, which can change the gradients at elements other than Bi by about a tenth.", "Spin–orbit coupling is left out, which can move the gradients at and beside Eu and Bi. In our tests it moved some heavy elements' by next to nothing, and Bi's in Bi₂Se₃ by over half.", "We haven't compared a gradient at Eu with measurement, so the known error doesn't cover it.", "The gradients are those of the magnetic state, whose order, uneven filling of the orbitals or slight distortion can give a site a gradient or an asymmetry that the structure's symmetry forbids. Where it makes a site's atoms differ, the largest is given. An NQR line leaves out the hyperfine field of that order, which would split it.", "The remaining notes are on the crystal's structure and ground state.", "r²SCAN can make the volume of a compound of divalent Eu 5% too small.", "r²SCAN puts europium's filled 4f states too high, so the real gap may be much wider than r²SCAN's.", "With spin–orbit coupling a gap in r²SCAN+rVV10 is usually too narrow, so it needn't be nearer the real one than the gap without.", "r²SCAN+rVV10 can choose the wrong magnetic order, or give one to a crystal that really has none."], "caution": "The crystal's structure or ground state is in some doubt; see the notes after the results.", "values": {"sites": {"Rb": {"Vzz_1e21_V_per_m2": 0.136, "asymmetry": 0.0, "isotope": "87Rb", "quadrupole_coupling_size_MHz": 0.44, "highest_NQR_line_MHz": 0.22}, "K": {"Vzz_1e21_V_per_m2": -0.3, "asymmetry": 0.0, "isotope": "39K", "quadrupole_coupling_size_MHz": 0.436, "highest_NQR_line_MHz": 0.218}, "Eu": {"Vzz_1e21_V_per_m2": 3.36, "asymmetry": 0.03, "isotope": "151Eu", "quadrupole_coupling_size_MHz": 73.4, "highest_NQR_line_MHz": 22.0}, "Bi1": {"Vzz_1e21_V_per_m2": 9.75, "asymmetry": 0.0, "Vzz_axis": "along c (towards a neighbouring Rb)", "isotope": "209Bi", "quadrupole_coupling_size_MHz": 99.5, "highest_NQR_line_MHz": 16.6}, "Bi2": {"Vzz_1e21_V_per_m2": 13.6, "asymmetry": 0.0, "Vzz_axis": "along c (towards a neighbouring K)", "isotope": "209Bi", "quadrupole_coupling_size_MHz": 139, "highest_NQR_line_MHz": 23.2}}}, "structure": {"cell": {"a": 5.51, "c": 8.652}, "sites": [["Rb", "1a", 0, 0, 0], ["K", "1b", 0.5, 0.5, 0.2622], ["Eu", "2c", 0.5, 0, 0.632], ["Bi", "1a", 0, 0, 0.4209], ["Bi", "1b", 0.5, 0.5, 0.8456]], "relaxed_in": "r²SCAN+rVV10", "starting_structure": "a calculated one from the Open Quantum Materials Database"}, "ground_state": {"method": "r²SCAN+rVV10", "program": "dft", "energy_above_hull_meV_per_atom": 42, "magnetic_order": "ferromagnetic", "kind_of_order_is_decided_in_this_method": false}, "notes_on_the_results": {"notes": ["By Löwdin's projections, Bi1's p orbital along the axis of Vzz holds 1.36 electrons, and the two across it 1.41 each on average; Bi2's p orbital along the axis of Vzz holds 1.37 electrons, and the two across it 1.41 each on average. These counts move charge from anions to cations, so they compare only between sites with like neighbours, and to about 0.03 electron. In our tests an imbalance of under 0.2 electron followed the gradient poorly.", "The remaining notes are on the crystal's structure and ground state.", "The magnetic order is undecided, since the lowest states are too close to rank with confidence.", "The gap depends on the order: in r²SCAN+rVV10 and on the same k-points, another state, with opposed spins and no net moment, has a gap that is 0.10 eV wider."]}, "run_times": {"this_property": ["r²SCAN+rVV10 single point with electric field gradients (6 atoms, 256 k-points, spin-polarised, 800 eV cutoff): 4.7 min on 4 vCPUs (Intel Xeon).", "r²SCAN+rVV10 single point (6 atoms, 256 k-points, spin-polarised): 96 s on 4 vCPUs (Intel Xeon).", "Together these used 25 vCPU-minutes."]}}